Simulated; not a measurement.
{"formula": "C4H20N4O6P2Zn", "space_group": "P2_1/c", "property": "refractive index and optical absorption", "method": {"name": "r²SCAN+rVV10 by independent particles, moved to HSE06's gap, without excitons, local fields, phonons or spin–orbit coupling", "program": "dft", "known_error": "In our tests on 54 crystals with direct gaps over 1.2 eV, it missed the refractive index measured below the gap by 3% on average, while Abbe numbers were about a quarter too high, and absorption near the edge was often only half the measured."}, "notes": ["Local fields would lower the index and the absorption most for light polarised perpendicular to its chains.", "Coordinates of k are in the reciprocal axes of the conventional cell.", "The remaining notes are on the crystal's structure and ground state.", "The gap in r²SCAN+rVV10 is typically 20 to 30% too narrow, by our tests."], "values": {"refractive_index_at_long_wavelengths": 1.63, "electronic_permittivity": 2.65, "refractive_index_at_589_nm": 1.64, "refractive_index_at_589_nm_by_polarisation": {"at 24° from a": 1.62, "along b": 1.65, "at 23° from c": 1.65}, "birefringence_at_long_wavelengths": 0.031, "birefringence_at_589_nm": 0.032, "abbe_number": 65, "onset_of_direct_absorption_at_1_per_μm_eV": 6.45, "onset_above_band_gap_eV": 0.66, "onset_of_direct_absorption_at_10_per_μm_eV": 7.55, "direct_absorption_at_589_nm_per_μm": 0, "efficiency_of_an_ideal_solar_cell_0.5_μm_thick_by_direct_absorption_percent": 0.0}, "structure": {"cell": {"a": 5.616, "b": 16.787, "c": 6.252, "beta": 89.72}, "sites": [["N", "4e", 0.1044, 0.1191, 0.9371], ["N", "4e", 0.2304, 0.5435, 0.2338], ["H", "4e", 0.0348, 0.7196, 0.7339], ["H", "4e", 0.0697, 0.0812, 0.4399], ["H", "4e", 0.1131, 0.6585, 0.1541], ["H", "4e", 0.1764, 0.1474, 0.0669], ["H", "4e", 0.2164, 0.6837, 0.5216], ["H", "4e", 0.2413, 0.1197, 0.8281], ["H", "4e", 0.2867, 0.4942, 0.1529], ["H", "4e", 0.3844, 0.5677, 0.2894], ["H", "4e", 0.4336, 0.1835, 0.3823], ["H", "4e", 0.4424, 0.2554, 0.2195], ["Zn", "2a", 0, 0, 0], ["C", "4e", 0.0947, 0.6656, 0.6505], ["C", "4e", 0.1157, 0.599, 0.0836], ["P", "4e", 0.2726, 0.6034, 0.8279], ["O", "4e", 0.2773, 0.5207, 0.7312], ["O", "4e", 0.416, 0.1981, 0.2314], ["O", "4e", 0.487, 0.1427, 0.6354]], "relaxed_in": "r²SCAN+rVV10", "starting_structure": "a measured one from the Crystallography Open Database"}, "ground_state": {"method": "r²SCAN+rVV10", "program": "dft", "energy_above_hull_meV_per_atom": 129, "magnetic_order": "none"}, "notes_on_the_results": {"notes": ["Every transition is moved up by 1.24 eV, which makes the least direct gap 6.16 eV, as in HSE06. The band gap in HSE06 is 5.79 eV, and without phonons nothing is absorbed between the two.", "The transition across r²SCAN+rVV10's least direct gap, at a point near k = (0.06, 0, 0.23), is weak: its Kane energy 2|p|²/m is 0.06 eV, as a mean over polarisations. That is summed over the 2 transitions within about 0.03 eV of the lowest. The first transition at that point whose mean Kane energy is 1 eV or more lies 2.18 eV higher.", "Some polarisation reaches 1 per μm at 6.32 eV, and at 7.06 eV all of them do, a spread of 0.74 eV. The first polarisation lies along b and the last at 9° from a, 90° apart.", "Up to 13 eV, the mean ε₂, smoothed, has a peak of 3.0 at 11.6 eV.", "The onsets share the error of HSE06's gap. In our tests on crystals other than halides to which it gave 4 to 6 eV, HSE06 missed 14 measured band gaps by 0.4 eV on average, nearly always too narrow, and 28 edges of absorption by as much, either way."]}, "run_times": {"this_property": ["HSE06 single point with band energies (74 atoms, 12 k-points, bands at 7 k-points): 62 s on 16 vCPUs (AMD EPYC).", "r²SCAN+rVV10 single point with independent-particle optics, 2 runs (74 atoms, 30 k-points): 44 s (1 k-point for the optics, 111 empty bands) and 9.6 min (158 empty bands) on 16 vCPUs (AMD EPYC).", "Together these used 3.0 vCPU-hours."]}}